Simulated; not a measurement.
{"formula": "LaRhCuAl5", "space_group": "Imm2", "property": "optical response and colour of a metal", "method": {"name": "r²SCAN", "program": "dft", "known_error": "In our tests on 21 metals, its reflectance near 633 nm missed the measured one by 4 percentage points in the median, but by 19 to 28 in copper, TiN and AuAl₂, and in an earlier test by 38 in VN."}, "notes": ["The spectrum is that of independent particles, without local fields or spin–orbit coupling. The free electrons' damping isn't calculated, but taken as 0.1 eV. The transitions between bands are smeared by 0.1 eV, and their lifetimes, which would smooth peaks and dips, are left out.", "A reflectance is a flat surface's at normal incidence, and the colour is that of its mirror reflection in daylight. They and ε are means over polarisations. The film is free-standing and has that mean ε, and the sunlight is AM1.5G. The sphere is far smaller than the wavelength, and a value for a range is a mean over photon energy.", "r²SCAN misplaces the f levels of La, so the transitions from or to them are unreliable.", "The lowest plasmon is taken as the first energy at which ε₁ rises through zero with an ε₂ under 2, or under 5 if that zero is sharp. The strongest peak of energy loss can lie far higher. Over 8 eV ε₁ often grazes zero, so the plasmon can be many eV wide, and another zero could have counted. Its energy hasn't been tested against measurement."], "structure": {"cell": {"a": 4.067, "b": 7.17, "c": 9.832}, "sites": [["La", "2a", 0, 0, 0], ["Rh", "2b", 0, 0.5, 0.2287], ["Cu", "2b", 0, 0.5, 0.7496], ["Al", "2b", 0, 0.5, 0.9885], ["Al", "4d", 0, 0.1866, 0.6503], ["Al", "4d", 0, 0.1897, 0.3398]], "relaxed_in": "r²SCAN", "starting_structure": "a calculated one from the Open Quantum Materials Database"}, "values": {"unscreened_plasma_energy_of_free_electrons_eV": 4.59, "least_unscreened_plasma_energy_over_polarisations_eV": 4.14, "polarisation_of_plasmon_and_onset": "along a", "lowest_plasmon_eV": 14.72, "interband_onset_eV": null, "reflectance_percent": {"450 nm": 56, "550 nm": 59, "633 nm": 57, "650 nm": 57}, "permittivity_at_633_nm": {"ε1": -0.03, "ε2": 24}, "interband_ε2": {"0.5 eV": 48, "0.75 eV": 44, "1 eV": 37, "1.25 eV": 23, "1.5 eV": 24, "2 eV": 24, "3 eV": 13, "5 eV": 8.4}, "plasmonic_quality_−ε1/ε2_at_633_nm": 0.0, "colour_CIELAB": {"L*": 81, "a*": -2, "b*": 2, "C*": 3}, "sunlight_absorbed_by_an_opaque_piece_percent": 40, "daylight_through_a_10_nm_film_percent": 19, "width_of_hyperbolic_range_eV": 0.0, "absorption_of_a_small_sphere_in_water_um2_per_um3": {"400 to 700 nm": 15, "700 to 1350 nm": 5.3}, "mean_interband_ε2_from_800_to_2500_nm": 34}, "ground_state": {"method": "r²SCAN", "program": "dft", "energy_above_hull_meV_per_atom": 10, "magnetic_order": "none"}, "notes_on_the_results": {"notes": ["The free electrons' plasma energy is 4.59 eV (5.0 along a, 4.1 along b and 4.6 along c). The plasmon is given for light polarised along a, where the crystal conducts best. That polarisation's ε₁ first rises through zero at 1.66 eV, but with an ε₂ of 21 that is too damped to count as a plasmon. The lowest zero that is sharp, or has little loss, is the plasmon at 14.72 eV.", "For light polarised along a, the ε₂ of the transitions between bands is already over 1 at 0.3 eV, the lowest energy that is looked at, so no onset is given. A clear window, in which it stays under 1 just above the plasmon, is looked for only where the plasmon lies under 5 eV.", "At 633 nm, by axis, ε is 0.32 + 24i along a, −0.88 + 26i along b and 0.47 + 23i along c. Depending on the polarisation, it reflects 57% along a, 58% along b and 55% along c, a contrast of 3 points.", "The absorption of a small sphere of it in water has no strong, clear peak between 0.5 and 5 eV, but rises to 63 μm² per μm³ by 5 eV. The sphere's plasmon needs ε₁ near −3.5 and a small ε₂.", "From 1.17 eV to 1.65 eV, ε₁ is negative for one polarisation and positive for another, and that is the widest of several such stretches. But to count as hyperbolic it has to be larger in size than ε₂ in both, and no such range is 0.05 eV wide. Within that stretch it comes nearest at 1.32 eV, where ε is −6.9 + 24i along a, 6.1 + 27i along b and −3.6 + 23i along c."]}, "run_times": {"this_property": ["r²SCAN single point with independent-particle optics (8 atoms, 432 k-points, 216-point k-mesh for the optics, 92 bands, k·p interpolation between the k-points): 77 s on 4 vCPUs (AMD EPYC)."]}}